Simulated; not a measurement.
{"formula": "MgPd2In6", "space_group": "C2/m", "property": "Bader charges", "method": {"name": "r²SCAN, with Bader's analysis of the density", "program": "our DFT code", "known_error": "In our tests on over 100 crystals, our DFT code's and VASP's mean charges of an element differed by 0.01 e in the median, and by about 0.3 e at most, in perchlorates, where our DFT code's match a calculation with all the electrons."}, "notes": ["Sites are numbered by element in the order of the structure's list, and are given only where an element's atoms differ by 0.05 e or more.", "A Bader charge is not an oxidation state: in a salt it's usually smaller, and in an alloy it also counts how the atoms share the space.", "Our own script averages the atoms' charges, and gives any maximum of the density on a bond between two like atoms of a non-metal or metalloid to those atoms.", "Electrons between the atoms, as in an electride, count as an atom's unless the density has a maximum there."], "structure": {"cell": {"a": 13.438, "b": 4.286, "c": 8.864, "beta": 128.76}, "sites": [["Mg", "2a", 0, 0, 0], ["Pd", "4i", 0.4253, 0, 0.7728], ["In", "4i", 0.0131, 0, 0.6736], ["In", "4i", 0.2643, 0, 0.3801], ["In", "4i", 0.3069, 0, 0.9483]], "relaxed_in": "r²SCAN", "starting_structure": "a calculated one from the Alexandria database"}, "values": {"mean_charges_e": {"Mg": 1.58, "Pd": -1.17, "In": 0.13}, "charges_of_unlike_sites_e": {"In1": 0.16, "In2": 0.19, "In3": 0.04}, "mean_basin_volumes_Å3": {"Mg": 5.9, "Pd": 22.8, "In": 24.6}}, "ground_state": {"method": "r²SCAN", "program": "our DFT code", "energy_above_hull_meV_per_atom": 25, "magnetic_order": "none"}, "run_times": {"this_property": ["Our DFT code, r²SCAN single point with Bader charges (9 atoms, 480 k-points): 18 s on 16 vCPUs (AMD EPYC)."]}}